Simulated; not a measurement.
{"film": "amorphous In–Ga–Zn oxide (In:Ga:Zn = 2:1:1)", "defect": "one H in an oxygen vacancy", "method": "Plane-wave PAW DFT in VASP 6.6.1, with the potentials In_d, Ga_d_GW, Zn, O and H, at 450 eV, in a periodic amorphous cell of about 72 metal atoms, made self-consistent at the one k-point (¼, ¼, ¼). Each run begins with a rough one in PBEsol, which in a charged cell gives a BRMIX warning, as it starts from neutral atoms. Every run is a single point at a structure that r²SCAN relaxed in our DFT code, in a cell that a learned potential had quenched. A defect's structure is a minimum from a search about one site. It needn't be the lowest there, nor its charge the stable one. The cell has one defect for about 100 O, and a uniform background cancels any charge. Its O are matched to the perfect film's by the least movement, which also names any vacant site, and a distance from the defect is from the nearest of that site and its H. r²SCAN and LAK are meta-GGAs, and HSE06 is a screened hybrid. A hyperfine coupling, as ESR or ENDOR sees it, is between the cell's one unpaired electron and a nucleus, with the atoms at rest, scalar relativity and no spin–orbit coupling. It has an isotropic (Fermi contact) part and a dipolar one, and its principal values include both. The core's polarisation is included for O, and left out for the metals. The nuclear g-factors are 5.586 for ¹H, −0.758 for ¹⁷O, 1.231 for ¹¹⁵In, 1.344 for ⁶⁹Ga and 0.350 for ⁶⁷Zn, from PySCF's table. An atom's spin is that within its own sphere, so the atoms' spins add up to less than one, and H's small sphere holds only about 37% of a neutral H atom's. The spread is the share of the atoms over which the spin lies, by the participation ratio of their spins' sizes. The pattern's standard deviation is that in field of all the ESR lines together, resolved splittings included, from the couplings of all the cell's In, Ga and H, taken as those isotopes, over all directions, at a g of 2 and in a much greater field. It isn't one line's width, and where one nucleus gives most of it, ESR may see separate lines. In, Ga and Zn count as bonded to O within 2.65, 2.35 and 2.5 Å, and to H within 2.45, 2.2 and 2.25, and H to O within 1.3.", "film's_making": "The film is modelled by 8 cubic, periodic and stoichiometric cells of 171 atoms, with no surface and no hydrogen of their own. A learned potential cooled each from a melt, at 10 K/ps from 1,900 to 700 K, at no pressure. r²SCAN relaxed the cells to zero pressure, though a cube keeps a shear stress of about 1 GPa, and aged them: it put a vacancy (neutral, and +2) or a proton at each O, or a hydride beside each metal atom, relaxed, undid that and relaxed again, and kept any form that was over 0.04 eV lower with no O–O or metal–metal bond. A wider search can still find lower ones. A sputtered or ALD film isn't made so, and its structure may differ.", "known_errors": "Such a form is almost never the stable one, and many sites have none. Of about 2,100, 99% lay over the mean of the two neighbouring charges in HSE06, and a neutral H atom by 1.7 to 3.2 eV. In eight small radicals in r²SCAN, each element's largest principal values were on average within 3% of those of PySCF with all electrons. In another, whose spin lies in a p orbital of O, r²SCAN's isotropic part there was 50% too large, and HSE06's 4%. At a Zn with spin in its d shell, the core's term that is left out can exceed the isotropic coupling. In six defects' cells in r²SCAN, four k-points moved the largest isotropic coupling by at most 3%, though in three the gap closed, so a larger cell, which wasn't tried, might not hold the electron so. LAK's and HSE06's values are at r²SCAN's structure, and would differ at their own. No second code has repeated a film.", "lab_check": "Against the largest principal values at ten nuclei, of interstitial Zn in ZnSe, H in CaF₂, muonium in MgO and the radicals ZnH, GaO and InO, HSE06's median miss was 5%, with eight within 30%, which passes our bars of 15% and three quarters. r²SCAN's was 5%, and LAK's 6%. But the only Ga and In among them, in GaO and InO, were 46 and 68% too small in HSE06, 30 and 44% in r²SCAN, and 10 and 12% in LAK. We found no measured coupling of a vacancy, or in a film.", "series": "Hyperfine couplings: single H atoms in oxygen vacancies in amorphous In–Ga–Zn oxide (In:Ga:Zn = 2:1:1)", "cell": {"name": "cell 8, site 126", "atoms_with_no_defect": "In36 Ga18 Zn18 O99", "side_Å": 12.94, "film's_density_g/cm³": 6.1}, "charge": "0", "hydrogen_is": "H on metal", "metals_about_the_vacant_site_in_the_perfect_film": "InGa2", "atoms_within_4_Å_of_the_defect_or_described_below,_by_their_numbers_in_this_cell,_xyz_in_Å": "the vacant site: 1.43 -0.48 -1.89; H 170: 0.00 0.00 0.00; Ga 42: -0.46 1.10 -1.02; In 7: 1.64 -1.93 -0.80; Ga 39: 0.25 -0.37 1.93; In 22: -0.12 -1.51 -3.34; O 112: 0.91 -1.99 1.12; O 148: -1.58 -1.89 -0.34; O 134: 0.32 1.47 2.14; O 73: -1.05 0.40 -2.58; O 82: 0.72 2.50 -0.80; O 152: -1.52 -0.75 2.19; O 108: 0.72 -0.07 -4.59; O 118: 0.25 -3.13 -2.05; Zn 54: 4.15 0.69 -2.19; O 139: -1.90 2.25 -0.48; O 144: 3.52 1.27 -0.45; O 141: 4.36 -1.27 -2.70; In 35: -3.04 -0.79 0.58; O 85: 3.15 1.79 -3.42; O 150: 1.89 -2.77 -4.28; Zn 59: -0.64 -3.15 1.13; In 0: -0.21 3.33 1.05; Ga 52: 1.95 1.32 -4.85; O 76: 3.50 -1.58 0.73; O 74: 2.90 -3.65 -1.12; Ga 51: 2.47 2.74 -0.23; In 21: 3.60 -1.79 -4.60; O 137: 1.46 -0.99 3.27; Zn 60: -2.24 0.73 3.11; Zn 67: 2.03 2.03 2.73; Ga 45: 2.62 -5.40 -0.29", "electrons": "one more than O²⁻, OH⁻, H⁻ and H₂ need", "energy_over_the_mean_of_the_two_neighbouring_charges'_forms_in_HSE06_in_dft,_which_is_positive_if_this_form_is_never_the_stable_one_eV": 1.95, "spin's_spread": {"r²SCAN": 0.026, "LAK": 0.025, "HSE06": 0.022}, "atom_with_the_most_spin_in_its_sphere": {"r²SCAN": "In 7", "LAK": "In 7", "HSE06": "In 7"}, "nuclei,_which_are_any_H_and_the_atoms_with_the_most_spin_or_contact_density": [{"nucleus": "¹H of atom 170", "neighbours_(and_how_many_O_each_metal_has)": "Ga at 1.57 Å (3 O), Ga at 1.99 Å (4 O); nearest O at 2.46 and 2.49 Å", "spin_in_s,_p_and_d": {"r²SCAN": "0.011 0.001 0.000", "LAK": "0.011 0.001 0.000", "HSE06": "0.009 0.001 0.000"}, "isotropic_coupling_MHz": {"r²SCAN": 44.5, "LAK": 45.7, "HSE06": 37.0}, "principal_values_MHz": {"r²SCAN": [40.7, 42.1, 50.5], "LAK": [41.9, 43.4, 51.9], "HSE06": [33.0, 34.4, 43.5]}}, {"nucleus": "¹¹⁵In of atom 7", "neighbours": "O at 2.05, 2.16, 2.22 and 2.44 Å; nearest metal In at 3.11 Å", "from_the_defect_Å": 1.83, "in_the_perfect_film": "O at 2.00, 2.07, 2.13, 2.16 and 2.36 Å; nearest metal Zn at 3.19 Å", "moved_from_there_Å": 0.26, "spin_in_s,_p_and_d": {"r²SCAN": "0.176 0.101 -0.002", "LAK": "0.187 0.107 -0.006", "HSE06": "0.201 0.097 0.002"}, "isotropic_coupling_MHz": {"r²SCAN": 5601, "LAK": 5834, "HSE06": 5756}, "principal_values_MHz": {"r²SCAN": [5494, 5504, 5803], "LAK": [5719, 5731, 6051], "HSE06": [5645, 5658, 5965]}}, {"nucleus": "¹⁷O of atom 118", "neighbours_(and_how_many_O_each_metal_has)": "In at 2.10 Å (6 O), In at 2.22 Å (4 O), In at 2.32 Å (6 O), In at 2.36 Å (6 O)", "from_the_defect_Å": 2.91, "in_the_perfect_film": "In at 2.14 Å (7 O), In at 2.16 Å (5 O), In at 2.20 Å (5 O), In at 2.58 Å (6 O)", "moved_from_there_Å": 0.21, "spin_in_s,_p_and_d": {"r²SCAN": "0.008 0.120 0.000", "LAK": "0.008 0.122 0.000", "HSE06": "0.008 0.123 0.000"}, "isotropic_coupling_MHz": {"r²SCAN": -66, "LAK": -70, "HSE06": -65}, "principal_values_MHz": {"r²SCAN": [-43, -43, -112], "LAK": [-48, -49, -113], "HSE06": [-40, -41, -113]}}, {"nucleus": "¹⁷O of atom 76", "neighbours_(and_how_many_O_each_metal_has)": "Ga at 1.88 Å (5 O), In at 2.14 Å (6 O), In at 2.33 Å (6 O), In at 2.44 Å (4 O)", "from_the_defect_Å": 3.51, "in_the_perfect_film": "Ga at 1.92 Å (5 O), In at 2.22 Å (6 O), In at 2.32 Å (6 O), In at 2.36 Å (5 O)", "moved_from_there_Å": 0.12, "spin_in_s,_p_and_d": {"r²SCAN": "0.004 0.032 0.000", "LAK": "0.004 0.034 0.000", "HSE06": "0.004 0.030 0.000"}, "isotropic_coupling_MHz": {"r²SCAN": -34.3, "LAK": -35.4, "HSE06": -34.1}, "principal_values_MHz": {"r²SCAN": [-27.9, -28.0, -47.0], "LAK": [-29.0, -29.1, -48.1], "HSE06": [-27.8, -28.0, -46.5]}}, {"nucleus": "⁶⁹Ga of atom 42", "neighbours": "O at 1.81, 1.84 and 1.92 Å; H at 1.57 Å; nearest metal Zn at 3.03 Å", "from_the_defect_Å": 1.57, "in_the_perfect_film": "O at 1.81, 1.82, 1.83 and 1.95 Å; nearest metal In at 3.08 Å", "moved_from_there_Å": 0.64, "spin_in_s,_p_and_d": {"r²SCAN": "0.002 0.005 0.002", "LAK": "0.002 0.004 0.002", "HSE06": "0.002 0.005 0.002"}, "isotropic_coupling_MHz": {"r²SCAN": 33.2, "LAK": 35.3, "HSE06": 31.8}, "principal_values_MHz": {"r²SCAN": [28.8, 29.0, 41.9], "LAK": [30.3, 31.1, 44.5], "HSE06": [27.5, 28.1, 39.9]}}, {"nucleus": "¹¹⁵In of atom 22", "neighbours": "O at 2.08, 2.10, 2.18, 2.25, 2.30 and 2.55 Å; nearest metal Ga at 3.11 Å", "from_the_defect_Å": 2.35, "in_the_perfect_film": "O at 2.07, 2.14, 2.18, 2.30, 2.37, 2.40 and 2.44 Å; nearest metal Ga at 3.08 Å", "moved_from_there_Å": 0.14, "spin_in_s,_p_and_d": {"r²SCAN": "0.000 0.002 0.005", "LAK": "-0.002 0.000 0.006", "HSE06": "0.000 0.002 0.005"}, "isotropic_coupling_MHz": {"r²SCAN": 5.0, "LAK": -45.1, "HSE06": 5.8}, "principal_values_MHz": {"r²SCAN": [-2.8, -4.0, 21.8], "LAK": [-27.1, -52.6, -55.5], "HSE06": [-1.8, -4.5, 23.7]}}, {"nucleus": "⁶⁹Ga of atom 45", "neighbours": "O at 1.86, 1.87, 1.95, 1.95 and 1.97 Å; nearest metal In at 2.95 Å", "from_the_defect_Å": 5.31, "in_the_perfect_film": "O at 1.82, 1.86, 1.90, 1.93 and 2.31 Å; nearest metal In at 2.97 Å", "moved_from_there_Å": 0.13, "spin_in_s,_p_and_d": {"r²SCAN": "0.001 0.001 0.001", "LAK": "0.001 0.001 0.001", "HSE06": "0.001 0.001 0.001"}, "isotropic_coupling_MHz": {"r²SCAN": 28.3, "LAK": 24.7, "HSE06": 25.5}, "principal_values_MHz": {"r²SCAN": [26.8, 27.1, 30.9], "LAK": [23.2, 23.4, 27.5], "HSE06": [24.1, 24.4, 28.1]}}], "ESR_pattern's_standard_deviation_mT": {"whole": {"r²SCAN": 574.9, "LAK": 598.8, "HSE06": 590.8}, "without_the_nucleus_that_adds_most": {"r²SCAN": 4.6, "LAK": 5.9, "HSE06": 3.8}}, "run_times": ["r²SCAN single point with spin, and hyperfine couplings, in VASP (171 atoms): 2,871 s on 16 vCPUs (AMD EPYC).", "LAK single point with spin, and hyperfine couplings, in VASP (171 atoms): 2,577 s on 16 vCPUs (AMD EPYC).", "HSE06 single point with spin, and hyperfine couplings, in VASP (171 atoms): 3,764 s on 32 vCPUs (AMD EPYC)."]}